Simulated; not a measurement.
{"formula": "Rb2LiAlAs2", "space_group": "Ibam", "property": "electric field gradients and quadrupole couplings", "method": {"name": "r²SCAN+rVV10", "program": "dft", "known_error": "In our tests on 74 crystals, 83 quadrupole couplings of various elements lay typically 10% from the measured ones, and within 25% four times in five, though small ones can be far off."}, "notes": ["The gradients are for atoms at rest. Vzz is the tensor's principal value of largest size. A coupling is the size of eQVzz/h, for the isotope's tabulated quadrupole moment Q (Stone, IAEA, INDC(NDS)-0833, 2021).", "The remaining notes are on the crystal's structure and ground state.", "The gap in r²SCAN+rVV10 is typically 20 to 30% too narrow, by our tests."], "structure": {"cell": {"a": 6.391, "b": 15.625, "c": 6.325}, "sites": [["Rb", "8j", 0.2265, 0.1746, 0], ["Li", "4a", 0, 0, 0.25], ["Al", "4b", 0.5, 0, 0.25], ["As", "8j", 0.2222, 0.4135, 0]], "relaxed_in": "r²SCAN+rVV10", "starting_structure": "a calculated one, made by putting other elements into a structure from the Materials Project or the Crystallography Open Database and relaxing it with the learned potential PET-OMat"}, "values": {"sites": {"Rb": {"Vzz_1e21_V_per_m2": -1.37, "asymmetry": 0.0, "isotope": "87Rb", "quadrupole_coupling_size_MHz": 4.42, "highest_NQR_line_MHz": 2.21}, "Li": {"Vzz_1e21_V_per_m2": 0.12, "asymmetry": 0.13, "isotope": "7Li", "quadrupole_coupling_size_MHz": 0.116, "highest_NQR_line_MHz": 0.058}, "Al": {"Vzz_1e21_V_per_m2": -0.187, "asymmetry": 0.14, "isotope": "27Al", "quadrupole_coupling_size_MHz": 0.663, "highest_NQR_line_MHz": 0.198}, "As": {"Vzz_1e21_V_per_m2": -6.68, "asymmetry": 0.02, "Vzz_axis": "at 85° to its shortest bond (to Al)", "isotope": "75As", "quadrupole_coupling_size_MHz": 50.3, "highest_NQR_line_MHz": 25.1}}}, "ground_state": {"method": "r²SCAN+rVV10", "program": "dft", "energy_above_hull_meV_per_atom": 0, "magnetic_order": "none"}, "notes_on_the_results": {"notes": ["Among the atoms of As, Vzz lies along 2 different directions.", "By Löwdin's projections, As's p orbital along the axis of Vzz holds 1.64 electrons, and the two across it 1.40 each on average. These counts move charge from anions to cations, so they compare only between sites with like neighbours, and to about 0.03 electron. In our tests such counts followed large changes of a gradient, but not always those of about 10%."]}, "run_times": {"this_property": ["r²SCAN+rVV10 single point with electric field gradients (12 atoms, 120 k-points): 24 s on 4 vCPUs (Intel Xeon).", "r²SCAN+rVV10 single point (12 atoms, 120 k-points): 39 s on 4 vCPUs (Intel Xeon).", "Together these used 4.2 vCPU-minutes."]}}